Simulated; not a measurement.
{"formula": "C4H5LiO2", "space_group": "C2/c", "property": "band gap", "method": {"name": "HSE06, without phonons or spin–orbit coupling, but for the values that name the coupling", "program": "dft"}, "notes": ["HSE06's band edges were sought on its k-mesh, at points where the ground state's bands lie at or near their edges, and where its own levels pointed to a narrower gap. So a place that symmetry doesn't fix is usually taken from those bands, and is only rough.", "Coordinates of k are in the reciprocal axes of the conventional cell."], "values": {"band_gap_eV": 5.02, "gap_type": "indirect", "valence_top_at": "zone-boundary point k = (1, 0, 0)", "conduction_bottom_at": "zone-boundary point k = (0.5, 0.5, 0)", "least_direct_gap_eV": 5.19, "least_direct_gap_at": "near k = (0.58, 0, −0.07)", "band_gap_with_spin_orbit_eV": 5.02}, "structure": {"cell": {"a": 21.005, "b": 5.039, "c": 8.522, "beta": 104.27}, "sites": [["Li", "8f", 0.2459, 0.1477, 0.1474], ["H", "8f", 0.0055, 0.2856, 0.1081], ["H", "8f", 0.0564, 0.0002, 0.1263], ["H", "8f", 0.0678, 0.2726, 0.0041], ["H", "8f", 0.1079, 0.4445, 0.7551], ["H", "8f", 0.1359, -0.0057, 0.3925], ["C", "8f", 0.0557, 0.2162, 0.1173], ["C", "8f", 0.1025, 0.3406, 0.2569], ["C", "8f", 0.1386, 0.2088, 0.3841], ["C", "8f", 0.1839, 0.3442, 0.5214], ["O", "8f", 0.1966, 0.4125, 0.0088], ["O", "8f", 0.2082, 0.2066, 0.6466]], "relaxed_in": "r²SCAN+rVV10", "starting_structure": "a measured one from the Crystallography Open Database"}, "ground_state": {"method": "r²SCAN+rVV10", "program": "dft", "energy_above_hull_meV_per_atom": 129, "band_gap_eV": 4.04, "magnetic_order": "none"}, "notes_on_the_results": {"notes": ["Spin–orbit coupling doesn't change the gap in r²SCAN on this structure, and so is taken not to change HSE06's.", "The remaining notes are on the crystal's structure and ground state.", "Its volume ends 8% smaller than in the measured structure from which it began. The calculation leaves out thermal and zero-point expansion."], "on_the_method": {"known_error": "In our tests on crystals other than halides to which it gave 4 to 6 eV, HSE06 missed 14 measured band gaps by 0.4 eV on average, nearly always too narrow, and 28 edges of absorption by as much, either way."}}, "run_times": {"this_property": ["HSE06 single point with band energies (48 atoms, 15 k-points, bands at 6 k-points): 30 s on 16 vCPUs (AMD EPYC).", "r²SCAN single point, 2 runs (48 atoms): 9 s (24 k-points) and 14 s (96 k-points) on 16 vCPUs (AMD EPYC).", "r²SCAN single point with band energies, 3 runs (48 atoms, 24 k-points): from 9 s (bands at 26 k-points) to 16 s (bands at 61 k-points) on 16 vCPUs (AMD EPYC), summing to 39 s.", "r²SCAN+SOC single point with band energies (48 atoms, 24 k-points, with a search for the band edges over many further k-points): 17 s on 16 vCPUs (AMD EPYC).", "Together these used 29 vCPU-minutes.", "Of these, the runs added for a study of the band edges with spin–orbit coupling (methods run: r²SCAN, r²SCAN+SOC) used 21 vCPU-minutes.", "A calculation may also rest on runs that weren't added for it."]}}